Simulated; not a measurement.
{"formula": "Sr2ZnRhO6", "space_group": "R-3", "property": "band gap and magnetic moments under pressure", "method": {"name": "r²SCAN, from cells of slightly less and more volume with the shape and atoms relaxed, at 0 K", "program": "dft", "known_error": "In our tests of r²SCAN on nine mostly stiff crystals without moments, the gap's dE/d ln V was on average 1.0 eV from the measured one and its dE/dP 7 meV per GPa, though a soft crystal's error per GPa can be many times that, and those tests say nothing of a magnet's slopes."}, "notes": ["The remaining notes are on the crystal's structure and ground state.", "r²SCAN can choose the wrong magnetic order, or give one to a crystal that really has none."], "caution": "Some of these results are doubtful; see the notes after them.", "values": {"gap_slope_with_pressure_meV_per_GPa": null, "gap_slope_with_log_volume_eV": null, "least_direct_gap_slope_with_log_volume_eV": null, "log_moment_slope_with_log_volume": null, "hydrostatic_bulk_modulus_GPa": null}, "structure": {"cell": {"a": 5.607, "c": 13.483}, "sites": [["Sr", "6c", 0, 0, 0.2499], ["Zn", "3a", 0, 0, 0], ["Rh", "3b", 0, 0, 0.5], ["O", "18f", 0.0125, 0.4579, 0.2482]], "relaxed_in": "r²SCAN", "starting_structure": "a calculated one from the Alexandria database"}, "ground_state": {"method": "r²SCAN", "program": "dft", "energy_above_hull_meV_per_atom": 0, "band_gap_eV": 0.46, "magnetic_order": "antiferromagnetic"}, "notes_on_the_results": {"notes": ["Under pressure the cell has a strain that costs next to nothing, so no slope is given.", "Its elastic constants didn't settle whether the structure is mechanically stable, and these results are for it with its symmetry kept.", "The remaining notes are on the crystal's structure and ground state.", "Without a U, the gap in r²SCAN of a compound with moments on an open d shell can be several times too narrow.", "The ground state leaves out spin–orbit coupling, which is strong on Rh, and can change or remove the moments, and with them the order and any gap."]}, "run_times": {"this_property": ["r²SCAN relaxation in a fixed cell, 7 runs (20 atoms, 150 k-points, spin-polarised): from 36 s (4 steps) to 65 s (7 steps) on 16 vCPUs (AMD EPYC), summing to 5.5 min."]}}